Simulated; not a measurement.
{"formula": "Ca2Zn3AlGe4", "space_group": "P-4m2", "property": "electric field gradients and quadrupole couplings", "method": {"name": "r²SCAN", "program": "dft", "known_error": "In our tests on 74 crystals, 83 quadrupole couplings of various elements lay typically 10% from the measured ones, and within 25% four times in five, though small ones can be far off."}, "notes": ["The gradients are for atoms at rest. Vzz is the tensor's principal value of largest size. A coupling is the size of eQVzz/h, for the isotope's tabulated quadrupole moment Q (Stone, IAEA, INDC(NDS)-0833, 2021). A site's number counts its element's sites in the structure's order."], "caution": "Some of these results are doubtful; see the notes after them.", "values": {"sites": {"Ca": {"Vzz_1e21_V_per_m2": 0.49, "asymmetry": 0.06, "isotope": "43Ca", "quadrupole_coupling_size_MHz": 0.488, "highest_NQR_line_MHz": 0.104}, "Zn1": {"Vzz_1e21_V_per_m2": -1.6, "asymmetry": 0.0, "isotope": "67Zn", "quadrupole_coupling_size_MHz": 4.72, "highest_NQR_line_MHz": 1.42}, "Zn2": {"Vzz_1e21_V_per_m2": -2.0, "asymmetry": 0.12, "isotope": "67Zn", "quadrupole_coupling_size_MHz": 5.89, "highest_NQR_line_MHz": 1.76}, "Al": {"Vzz_1e21_V_per_m2": -1.28, "asymmetry": 0.0, "Vzz_axis": "along c", "isotope": "27Al", "quadrupole_coupling_size_MHz": 4.52, "highest_NQR_line_MHz": 1.36}, "Ge1": {"Vzz_1e21_V_per_m2": -11.4, "asymmetry": 0.0, "isotope": "73Ge", "quadrupole_coupling_size_MHz": 54.0, "highest_NQR_line_MHz": 9.0}, "Ge2": {"Vzz_1e21_V_per_m2": -11.5, "asymmetry": 0.0, "isotope": "73Ge", "quadrupole_coupling_size_MHz": 54.6, "highest_NQR_line_MHz": 9.11}, "Ge3": {"Vzz_1e21_V_per_m2": -1.3, "asymmetry": 0.31, "isotope": "73Ge", "quadrupole_coupling_size_MHz": 6.14, "highest_NQR_line_MHz": 1.02}}}, "structure": {"cell": {"a": 4.328, "c": 10.417}, "sites": [["Ca", "2g", 0, 0.5, 0.262], ["Zn", "1a", 0, 0, 0], ["Zn", "2g", 0, 0.5, 0.6306], ["Al", "1b", 0.5, 0.5, 0], ["Ge", "1c", 0.5, 0.5, 0.5], ["Ge", "1d", 0, 0, 0.5], ["Ge", "2g", 0, 0.5, 0.8639]], "relaxed_in": "r²SCAN", "starting_structure": "a calculated one from the Alexandria database"}, "ground_state": {"method": "r²SCAN", "program": "dft", "energy_above_hull_meV_per_atom": 59, "magnetic_order": "none"}, "notes_on_the_results": {"notes": ["By Löwdin's projections, Al's p orbital along the axis of Vzz holds 0.74 electrons, and the two across it 0.69 each on average. These counts move charge from anions to cations, so they compare only between sites with like neighbours, and to about 0.03 electron. In our tests an imbalance of under 0.2 electron followed the gradient poorly.", "At Ca, Zn1, Zn2, Ge1, Ge2 and Ge3, a coarser mesh of k-points may change the gradient by up to a quarter, or by 0.04 × 10²¹ V/m² where it is small."]}, "run_times": {"this_property": ["r²SCAN single point with electric field gradients (10 atoms, 2,000 k-points): 23 s on 16 vCPUs (AMD EPYC).", "r²SCAN single point with electric field gradients (10 atoms, 968 k-points): 41 s on 4 vCPUs (AMD EPYC).", "r²SCAN single point (10 atoms, 432 k-points): 32 s on 4 vCPUs (AMD EPYC).", "Together these used 11 vCPU-minutes."]}}